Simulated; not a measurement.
{"material": "monolayer antimonene on TiS₂", "family": "contacts to monolayer semiconductors", "design": {"channel": "antimonene", "contact": "TiS2", "face": null}, "system": "monolayer antimonene on TiS₂", "channel": "antimonene", "contact": "TiS₂", "contact_structure": "1T", "contact_face": "(0001)", "method": "One unstrained sheet on a slab of the contact, relaxed in r²SCAN+rVV10 by our DFT code, with 0.1 eV of Gaussian smearing, from a structure that the learned potential PET-MAD had chosen and relaxed. The free sheet's HSE06 band edges, with spin–orbit shifts from r²SCAN in VASP, are placed by the electrostatic potential at the sheet's innermost atoms. The values are the cells' weighted mean.", "check_against_measurements": {"summary": "Against published spectra of 18 monolayers on clean conductors (such as those of Bruix et al.), hole barriers were 0.20 eV off (root mean square, and 0.64 at worst), and the change from one channel to another 0.13 eV off, while three monolayer transistors' electron barriers (Xing et al. and Liu et al.) were 0.16 to 0.63 eV under the calculated ones. The change from one contact to another is much less sure: in those spectra it was 0.23 eV off, no better than predicting no change (0.20), and in devices, mostly of thicker flakes that were calculated as one sheet, it was 0.34 eV off against 0.42, a gain that rests on one laboratory's series, with only 5 of 14 large calculated changes measured at half their size or more. One more measured contact gave no result, as its relaxation didn't settle. A later comparison, with one spectrum each of MoSSe, WSSe, PtTe₂, phosphorene, arsenene and PbI₂ (such as that of Sakano et al.), was worse: their hole barriers were 0.38 eV off (0.73 for phosphorene), and a change of channel 0.41 eV, against 0.73 for predicting none. Beyond those, only the dichalcogenides of Mo and W, PtSe₂, InSe and GaSe were compared. The other properties, the metallic compounds and most of the other contacts weren't.", "properties": {"electron barrier": {"bar": "missed, with an error of 0.23 eV in a change of contact in spectra, against 0.20 for predicting no change, though it met the bar in devices and, over all the spectra, for a change of channel", "least_change_taken_as_resolved": "0.45 eV"}, "hole barrier": {"bar": "missed, with an error of 0.23 eV in a change of contact in spectra, against 0.20 for predicting no change, though it met the bar in devices and, over all the spectra, for a change of channel", "least_change_taken_as_resolved": "0.45 eV"}}, "failed": {"a barrier's change between two contacts, against spectra": "an error in a change of 0.23 eV, against a bar of 0.40 and 0.20 for predicting no change, though it beat that against devices"}}, "limits": "This is an ideal, clean and static contact to an undoped sheet, unlike a metal that is evaporated straight onto one. The free sheet's edges are moved rigidly, which leaves out the contact's screening of the gap and the mixing of their states. Barriers read from transistors can be far lower. Only pure Fe, Co and Ni have spin, and no charge density wave is looked for. The sheet can shift one thin slab's work function by up to about 0.3 eV.", "caution": "Some of these results are doubtful; see the notes after them.", "definitions": "The electron barrier is the sheet's conduction edge less the Fermi level, and the hole barrier the Fermi level less its valence edge. The spacing is between the two facing planes of atoms. The work of separation parts the two without letting either relax.", "free_sheet": {"structure": "buckled honeycomb", "lattice_A": [4.071, 4.071], "ionisation_energy_eV": 4.9, "electron_affinity_eV": 3.431}, "values": {"electron_barrier_eV": 1.638, "hole_barrier_eV": -0.169, "work_function_of_slab_underside_eV": 5.938, "vacuum_level_change_on_adding_sheet_eV": -0.836, "rigid_work_of_separation_J_per_m2": 0.27, "spacing_between_outer_planes_A": 3.321}, "cells": [{"contact_thickness": "2 layers", "contact_strains": [-0.0069, -0.0069], "area_A2": 129.15, "weight": 0.83, "values": {"electron_barrier_eV": 1.64, "hole_barrier_eV": -0.171, "work_function_of_slab_underside_eV": 5.949, "vacuum_level_change_on_adding_sheet_eV": -0.844, "rigid_work_of_separation_J_per_m2": 0.27, "spacing_between_outer_planes_A": 3.329}, "largest_force_eV_per_A": 0.01, "structure_from_learned_potential": {"cell_A": [[12.212, 0.0, 0.0], [-6.106, 10.576, 0.0], [0.0, 0.0, 27.63]], "symbols": ["Sb", "Sb", "Sb", "Sb", "Sb", "Sb", "Sb", "Sb", "Sb", "Sb", "Sb", "Sb", "Sb", "Sb", "Sb", "Sb", "Sb", "Sb", "S", "S", "S", "S", "S", "S", "S", "S", "S", "S", "S", "S", "S", "Ti", "Ti", "Ti", "Ti", "Ti", "Ti", "Ti", "Ti", "Ti", "Ti", "Ti", "Ti", "Ti", "S", "S", "S", "S", "S", "S", "S", "S", "S", "S", "S", "S", "S", "S", "S", "S", "S", "S", "S", "S", "S", "S", "S", "S", "S", "S", "Ti", "Ti", "Ti", "Ti", "Ti", "Ti", "Ti", "Ti", "Ti", "Ti", "Ti", "Ti", "Ti", "S", "S", "S", "S", "S", "S", "S", "S", "S", "S", "S", "S", "S"], "positions_A": [[5.229, 4.129, 18.916], [7.206, 5.32, 20.63], [3.135, 7.658, 18.859], [5.139, 8.858, 20.534], [1.086, 11.144, 18.893], [3.071, 12.353, 20.582], [9.22, 4.144, 18.952], [11.263, 5.288, 20.621], [7.185, 7.632, 18.924], [9.222, 8.793, 20.586], [5.109, 11.224, 18.899], [7.157, 12.373, 20.559], [13.295, 4.165, 18.928], [15.383, 5.324, 20.532], [11.24, 7.604, 18.921], [13.304, 8.785, 20.539], [9.197, 11.15, 18.943], [11.271, 12.335, 20.546], [0.028, 0.005, 15.747], [3.29, 0.831, 15.681], [0.947, 3.231, 15.726], [-1.405, 5.694, 15.799], [-3.739, 8.161, 15.769], [6.551, 1.651, 15.754], [4.202, 4.06, 15.732], [1.869, 6.499, 15.785], [-0.476, 8.977, 15.771], [9.867, 2.44, 15.793], [7.504, 4.891, 15.8], [5.168, 7.322, 15.796], [2.819, 9.776, 15.801], [1.411, 1.354, 14.265], [4.703, 2.182, 14.273], [2.338, 4.617, 14.306], [-0.001, 7.063, 14.359], [-2.341, 9.495, 14.299], [7.994, 2.992, 14.358], [5.635, 5.427, 14.348], [3.287, 7.868, 14.364], [0.949, 10.318, 14.342], [-0.941, 3.802, 14.346], [-3.286, 6.24, 14.367], [6.58, 8.67, 14.34], [10.342, 0.542, 14.348], [-0.497, 1.904, 12.911], [2.812, 2.731, 12.873], [0.449, 5.166, 12.926], [-1.875, 7.579, 12.929], [-4.231, 10.014, 12.892], [6.125, 3.552, 12.915], [3.758, 5.988, 12.93], [1.412, 8.41, 12.944], [5.187, 0.271, 12.896], [9.388, 4.349, 12.941], [7.052, 6.778, 12.938], [4.69, 9.218, 12.94], [8.458, 1.097, 12.938], [0.0, 0.0, 9.844], [3.288, 0.814, 9.844], [0.939, 3.254, 9.844], [-1.409, 5.695, 9.844], [-3.758, 8.135, 9.844], [6.576, 1.627, 9.844], [4.227, 4.068, 9.844], [1.879, 6.508, 9.844], [-0.47, 8.949, 9.844], [9.863, 2.441, 9.844], [7.515, 4.881, 9.844], [5.167, 7.322, 9.844], [2.818, 9.762, 9.844], [1.409, 1.356, 8.424], [4.697, 2.169, 8.424], [2.348, 4.61, 8.424], [0.0, 7.05, 8.424], [-2.348, 9.491, 8.424], [7.985, 2.983, 8.424], [5.636, 5.424, 8.424], [3.288, 7.864, 8.424], [0.939, 10.305, 8.424], [-0.939, 3.796, 8.424], [-3.288, 6.237, 8.424], [6.576, 8.678, 8.424], [10.333, 0.542, 8.424], [-0.47, 1.898, 7.0], [2.818, 2.712, 7.0], [0.47, 5.152, 7.0], [-1.879, 7.593, 7.0], [-4.227, 10.033, 7.0], [6.106, 3.525, 7.0], [3.758, 5.966, 7.0], [1.409, 8.406, 7.0], [5.167, 0.271, 7.0], [9.394, 4.339, 7.0], [7.045, 6.779, 7.0], [4.697, 9.22, 7.0], [8.454, 1.085, 7.0]]}, "structure_after_dft": {"cell_A": [[12.212, 0.0, 0.0], [-6.106, 10.576, 0.0], [0.0, 0.0, 27.63]], "symbols": ["Sb", "Sb", "Sb", "Sb", "Sb", "Sb", "Sb", "Sb", "Sb", "Sb", "Sb", "Sb", "Sb", "Sb", "Sb", "Sb", "Sb", "Sb", "S", "S", "S", "S", "S", "S", "S", "S", "S", "S", "S", "S", "S", "Ti", "Ti", "Ti", "Ti", "Ti", "Ti", "Ti", "Ti", "Ti", "Ti", "Ti", "Ti", "Ti", "S", "S", "S", "S", "S", "S", "S", "S", "S", "S", "S", "S", "S", "S", "S", "S", "S", "S", "S", "S", "S", "S", "S", "S", "S", "S", "Ti", "Ti", "Ti", "Ti", "Ti", "Ti", "Ti", "Ti", "Ti", "Ti", "Ti", "Ti", "Ti", "S", "S", "S", "S", "S", "S", "S", "S", "S", "S", "S", "S", "S"], "positions_A": [[5.195, 4.106, 19.014], [7.21, 5.304, 20.655], [3.127, 7.649, 18.956], [5.138, 8.842, 20.609], [1.083, 11.154, 18.991], [3.094, 12.362, 20.635], [9.228, 4.134, 18.991], [11.25, 5.3, 20.654], [7.173, 7.636, 18.992], [9.204, 8.792, 20.65], [5.137, 11.211, 18.994], [7.164, 12.376, 20.649], [13.302, 4.155, 19.018], [15.368, 5.319, 20.623], [11.23, 7.629, 18.99], [13.293, 8.79, 20.608], [9.205, 11.165, 19.05], [11.276, 12.329, 20.648], [0.015, 0.0, 15.655], [3.288, 0.822, 15.62], [0.944, 3.238, 15.646], [-1.402, 5.692, 15.699], [-3.746, 8.152, 15.676], [6.558, 1.636, 15.662], [4.21, 4.063, 15.648], [1.874, 6.5, 15.677], [-0.469, 8.963, 15.669], [9.864, 2.433, 15.692], [7.504, 4.885, 15.702], [5.165, 7.324, 15.686], [2.817, 9.766, 15.686], [1.411, 1.351, 14.212], [4.693, 2.178, 14.217], [2.336, 4.61, 14.229], [-0.004, 7.058, 14.256], [-2.343, 9.498, 14.229], [7.986, 2.988, 14.27], [5.629, 5.423, 14.256], [3.283, 7.864, 14.257], [0.942, 10.316, 14.246], [-0.942, 3.795, 14.262], [-3.287, 6.238, 14.283], [6.58, 8.671, 14.25], [10.339, 0.539, 14.25], [-0.487, 1.902, 12.829], [2.814, 2.72, 12.803], [0.455, 5.157, 12.837], [-1.879, 7.58, 12.844], [-4.23, 10.02, 12.815], [6.118, 3.54, 12.834], [3.759, 5.977, 12.838], [1.41, 8.406, 12.845], [5.178, 0.269, 12.816], [9.389, 4.345, 12.858], [7.052, 6.775, 12.851], [4.693, 9.217, 12.844], [8.456, 1.093, 12.846], [0.0, 0.0, 9.89], [3.288, 0.814, 9.89], [0.939, 3.254, 9.89], [-1.409, 5.695, 9.89], [-3.758, 8.135, 9.89], [6.576, 1.627, 9.89], [4.227, 4.068, 9.89], [1.879, 6.508, 9.89], [-0.47, 8.949, 9.89], [9.863, 2.441, 9.89], [7.515, 4.881, 9.89], [5.167, 7.322, 9.89], [2.818, 9.762, 9.89], [1.409, 1.356, 8.476], [4.697, 2.169, 8.476], [2.348, 4.61, 8.476], [0.0, 7.05, 8.476], [-2.348, 9.491, 8.476], [7.985, 2.983, 8.476], [5.636, 5.424, 8.476], [3.288, 7.864, 8.476], [0.939, 10.305, 8.476], [-0.939, 3.796, 8.476], [-3.288, 6.237, 8.476], [6.576, 8.678, 8.476], [10.333, 0.542, 8.476], [-0.47, 1.898, 7.059], [2.818, 2.712, 7.059], [0.47, 5.152, 7.059], [-1.879, 7.593, 7.059], [-4.227, 10.033, 7.059], [6.106, 3.525, 7.059], [3.758, 5.966, 7.059], [1.409, 8.406, 7.059], [5.167, 0.271, 7.059], [9.394, 4.339, 7.059], [7.045, 6.779, 7.059], [4.697, 9.22, 7.059], [8.454, 1.085, 7.059]]}}, {"contact_thickness": "2 layers", "contact_strains": [0.0337, 0.0337], "area_A2": 43.05, "weight": 0.17, "values": {"electron_barrier_eV": 1.628, "hole_barrier_eV": -0.159, "work_function_of_slab_underside_eV": 5.883, "vacuum_level_change_on_adding_sheet_eV": -0.796, "rigid_work_of_separation_J_per_m2": 0.269, "spacing_between_outer_planes_A": 3.28}, "largest_force_eV_per_A": 0.019, "structure_from_learned_potential": {"cell_A": [[0.0, 7.051, 0.0], [-6.106, -3.525, 0.0], [0.0, 0.0, 27.329]], "symbols": ["Sb", "Sb", "Sb", "Sb", "Sb", "Sb", "S", "S", "S", "S", "Ti", "Ti", "Ti", "Ti", "S", "S", "S", "S", "S", "S", "S", "S", "Ti", "Ti", "Ti", "Ti", "S", "S", "S", "S"], "positions_A": [[-10.288, 2.385, 18.49], [-8.135, 3.504, 20.036], [-6.083, 2.206, 18.491], [-4.064, 3.511, 20.072], [-8.033, 5.932, 18.496], [-6.097, 7.034, 20.329], [0.001, 3.526, 15.466], [-3.069, 1.748, 15.46], [-0.004, 0.02, 15.459], [-3.032, -1.767, 15.457], [-0.983, 1.762, 14.065], [-4.085, 0.011, 14.061], [-1.021, 5.276, 14.057], [-4.052, 3.518, 14.112], [-5.086, -1.767, 12.729], [-2.035, 0.001, 12.734], [-5.085, 1.767, 12.728], [-2.042, 3.525, 12.73], [0.0, 3.525, 9.721], [-3.053, 1.763, 9.721], [0.0, 0.0, 9.721], [-3.053, -1.763, 9.721], [-1.018, 1.763, 8.357], [-4.071, 0.0, 8.357], [-1.018, 5.288, 8.357], [-4.071, 3.525, 8.357], [-5.088, -1.763, 7.0], [-2.035, 0.0, 7.0], [-5.088, 1.763, 7.0], [-2.035, 3.525, 7.0]]}, "structure_after_dft": {"cell_A": [[0.0, 7.051, 0.0], [-6.106, -3.525, 0.0], [0.0, 0.0, 27.329]], "symbols": ["Sb", "Sb", "Sb", "Sb", "Sb", "Sb", "S", "S", "S", "S", "Ti", "Ti", "Ti", "Ti", "S", "S", "S", "S", "S", "S", "S", "S", "Ti", "Ti", "Ti", "Ti", "S", "S", "S", "S"], "positions_A": [[-10.229, 2.354, 18.658], [-8.14, 3.504, 20.248], [-6.099, 2.271, 18.656], [-4.07, 3.504, 20.26], [-8.092, 5.889, 18.658], [-6.104, 7.031, 20.376], [0.002, 3.522, 15.388], [-3.071, 1.749, 15.374], [0.0, 0.02, 15.375], [-3.03, -1.775, 15.374], [-0.948, 1.745, 13.982], [-4.086, 0.065, 13.985], [-1.065, 5.233, 13.98], [-4.074, 3.524, 14.076], [-5.089, -1.769, 12.648], [-2.033, -0.003, 12.662], [-5.08, 1.76, 12.649], [-2.037, 3.528, 12.649], [0.0, 3.525, 9.714], [-3.053, 1.763, 9.714], [0.0, 0.0, 9.714], [-3.053, -1.763, 9.714], [-1.018, 1.763, 8.354], [-4.071, 0.0, 8.354], [-1.018, 5.288, 8.354], [-4.071, 3.525, 8.354], [-5.088, -1.763, 6.995], [-2.035, 0.0, 6.995], [-5.088, 1.763, 6.995], [-2.035, 3.525, 6.995]]}}], "notes_on_the_results": {"notes": ["in the second cell, the contact's top layer has distorted, by up to 0.08 Å, as in a charge density wave that fits this cell or by the sheet's pull, while the slab's bottom was held flat, so the barriers and the step in the vacuum level include any change that this makes in the contact", "in the slab's own method the sheet's valence edge lies at +0.00 eV from the Fermi level, so with 0.1 eV of smearing holes enter that band and hold the Fermi level there; the hole barrier uses HSE06's edge with its spin–orbit shift, which lies at +0.17 eV from that one", "a negative hole barrier means that there is none, and its size is overstated, by up to 0.17 eV, since in the slab's own method, which has no spin–orbit coupling, that band begins to fill so much later"]}, "run_times": ["starting structure from the learned potential PET-MAD, 2 runs (30 to 96 atoms): 27 to 53 s each on 16 vCPUs (AMD EPYC).", "r²SCAN+rVV10 relaxation in our DFT code (96 atoms): 275 s on 60 vCPUs (AMD EPYC).", "r²SCAN+rVV10 single point in our DFT code (96 atoms): 120 s on 60 vCPUs (Intel Xeon).", "r²SCAN+rVV10 single points on the whole and its two parts in our DFT code (96 atoms): 146 s on 60 vCPUs (AMD EPYC).", "r²SCAN+rVV10 relaxation in our DFT code (30 atoms): 105 s on 16 vCPUs (Intel Xeon).", "r²SCAN+rVV10 single point in our DFT code (30 atoms): 72 s on 16 vCPUs (Intel Xeon).", "r²SCAN+rVV10 single points on the whole and its two parts in our DFT code (30 atoms): 82 s on 16 vCPUs (Intel Xeon)."]}